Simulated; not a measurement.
{"series": "Knocking the modifier's own atom off bare cubic TaN(100), along the normal (1 in the cell, or 1.3 per nm²)", "what_changes": "the modifier, and with it the site", "about": "These values are gathered from the members' own records, and the series may have further members that aren't given here. A pair of members is compared in the methods that have both. The methods disagree on it if two put it in opposite orders, each by more than any stated margin, and it's otherwise too close to tell if one is within that margin. Signs are counted likewise. A percentage is null where the mean size is within the margin. Agreement between methods doesn't show that they're right.", "quantities": [{"quantity": "the least kick that takes it off, in eV", "methods_and_checks": ["Molecular dynamics in r²SCAN in VASP, on few k-points, with each threshold found to within 3%. Where surfaces are compared, each has one site, chosen for its few bonds to the host, and beside a foreign atom if any is. It needn't be the easiest site. A group's atoms all get the same velocity, and the threshold for a recoil of just one of them could be quite different. A sample was searched again in other functionals. Three thresholds in r²SCAN were checked against electron-beam damage. A threshold's largest part is the energy to free an atom, which was checked by 24 elements' cohesive energies, without zero-point or spin–orbit terms. In r²SCAN those are a mean of 0.36 eV (6%) off, and the differences between elements 0.51 eV (25%), of which 94% have the right sign. The three thresholds meet the marks that were set beforehand, and those differences miss theirs, of 20%. Neither check has a surface of this sort, so it's unchecked."], "members": [{"member": "added Cl: Cl from atom 64, with 1 bond to Ta", "note": "Its own record lists doubts.", "r²SCAN": 4.53}, {"member": "added F: F from atom 64, with 1 bond to Ta", "note": "Its own record lists doubts.", "r²SCAN": 6.11}, {"member": "added O: O from atom 64, with 1 bond to Ta", "r²SCAN": 9.01}]}, {"quantity": "the frozen removal energy, in eV", "methods_and_checks": ["In VASP, on few k-points. The energy to take the kicked atoms far away with every atom frozen, theirs and the slab's, as single points on the r²SCAN structure. The slab and the free atoms are each neutral, and each the lowest that a few starting spins led to. The other methods start from r²SCAN's electronic states, and only rVV10 has long-range dispersion. Nothing relaxes, so it's more than a desorption energy. It can't be measured."], "members": [{"member": "added Cl: Cl from atom 64, with 1 bond to Ta", "note": "Its own record lists doubts.", "r²SCAN": 4.68, "r²SCAN+rVV10": 4.81, "PBEsol": 4.7, "RPBE": 4.26}, {"member": "added F: F from atom 64, with 1 bond to Ta", "note": "Its own record lists doubts.", "r²SCAN": 6.19, "r²SCAN+rVV10": 6.24, "PBEsol": 6.36, "RPBE": 5.82}, {"member": "added O: O from atom 64, with 1 bond to Ta", "r²SCAN": 8.8, "r²SCAN+rVV10": 8.82, "PBEsol": 9.29, "RPBE": 8.56}], "agreement": {"margin": 0.1, "all methods": {"on_each_member's_sign": {"agree": 3, "disagree": 0}, "on_each_pair's_order": {"agree": 3, "disagree": 0}}, "r²SCAN+rVV10 against r²SCAN": {"on_each_member's_sign": {"agree": 3, "disagree": 0}, "on_each_pair's_order": {"agree": 3, "disagree": 0}, "mean_difference": 0.0667, "mean_absolute_difference_as_percent_of_the_mean_size": 1.0, "mean_absolute_difference_in_changes_between_members_as_percent_of_their_mean_size": 2.7}, "PBEsol against r²SCAN": {"on_each_member's_sign": {"agree": 3, "disagree": 0}, "on_each_pair's_order": {"agree": 3, "disagree": 0}, "mean_difference": 0.227, "mean_absolute_difference_as_percent_of_the_mean_size": 3.5, "mean_absolute_difference_in_changes_between_members_as_percent_of_their_mean_size": 11.4}, "RPBE against r²SCAN": {"on_each_member's_sign": {"agree": 3, "disagree": 0}, "on_each_pair's_order": {"agree": 3, "disagree": 0}, "mean_difference": -0.343, "mean_absolute_difference_as_percent_of_the_mean_size": 5.2, "mean_absolute_difference_in_changes_between_members_as_percent_of_their_mean_size": 4.4}}}]}